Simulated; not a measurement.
{"formula": "Fe5Pt4Au", "space_group": "P4/mmm", "property": "Mössbauer parameters", "of": {"nucleus": "197Au"}, "method": {"name": "r²SCAN", "program": "dft", "known_error": "Those of linear gold(I) were 11 to 38% too small, and those of square-planar gold(III) up to 1.9 mm/s off, most of all where the measured one is near zero. These runs use the DFT code's usual PAW data, as the ground state did."}, "notes": ["The hyperfine field rests on the calculated magnetic order, leaves out its orbital and dipolar parts, which can be as large, and isn't given as a value. It has hardly been tested at this nucleus, and may be several times off.", "Spin–orbit coupling is left out, which can move the gradients at and beside Pt and Au. In our tests it moved some heavy elements' by next to nothing, and Bi's in Bi₂Se₃ by over half.", "The gradients are those of the magnetic state, whose order, uneven filling of the orbitals or slight distortion can give a site a gradient or an asymmetry that the structure's symmetry forbids.", "The remaining notes are on the crystal's structure and ground state.", "r²SCAN puts the magnetic metals Cr, Fe and Co too low in energy beside many of their compounds, so one that has been made can seem unstable, most of all where that element is among its competing phases.", "r²SCAN can give a metal moments that are too large, or that the real one lacks, and can choose the wrong order."], "caution": "The crystal's structure or ground state is in some doubt; see the notes after the results.", "values": {"sites": {"Au": {"isomer_shift_mm_per_s": null, "quadrupole_splitting_mm_per_s": 0.1, "Vzz_1e21_V_per_m2": 0.91, "asymmetry": 0, "Vzz_axis": "along c", "contact_hyperfine_field_T": null}}}, "structure": {"cell": {"a": 2.736, "c": 18.845}, "sites": [["Fe", "1a", 0, 0, 0], ["Fe", "2g", 0, 0, 0.1973], ["Fe", "2g", 0, 0, 0.3937], ["Pt", "2h", 0.5, 0.5, 0.0986], ["Pt", "2h", 0.5, 0.5, 0.296], ["Au", "1d", 0.5, 0.5, 0.5]], "relaxed_in": "r²SCAN", "starting_structure": "a calculated one from the Alexandria database"}, "ground_state": {"method": "r²SCAN", "program": "dft", "energy_above_hull_meV_per_atom": 28, "magnetic_order": "ferromagnetic", "kind_of_order_is_decided_in_this_method": false}, "notes_on_the_results": {"notes": ["The parameters are for atoms at rest. Velocities are for the γ ray of 77.3 keV. The splitting has the sign of eQVzz, for the ground level's tabulated quadrupole moment Q of +547 mb (Stone, IAEA, INDC(NDS)-0833, 2021).", "At Au the isomer shift comes out as +2.43 mm/s.", "At Au the calculation gives a contact hyperfine field of −141.5 T, counted as positive along the crystal's net spin moment.", "By Löwdin's projections in the DFT code, Au's d orbitals hold 9.67 electrons, and dxy + dx²−y² − (dxz + dyz)/2 − dz² is +0.01, with z along the axis of Vzz. These counts move charge from anions to cations, so they compare only between sites with like neighbours, and to about 0.03 electron. A positive imbalance makes Vzz more positive, but uneven p orbitals, which aren't counted, often outweigh it.", "The isomer shift is against a source in Pt, from the density at the nucleus by a straight line that is fitted to the measured shifts of 12 sites. It misses those by nearly a fifth of their range, so the shift isn't given as a value.", "The remaining notes are on the crystal's structure and ground state.", "The magnetic order is undecided, since the lowest states are too close to rank with confidence."]}, "run_times": {"this_property": ["r²SCAN single point with electric field gradients (10 atoms, 2,646 k-points, spin-polarised): 58 s on 16 vCPUs (Intel Xeon).", "r²SCAN single point with electric field gradients on a coarser k-mesh as a check (10 atoms, 1,296 k-points, spin-polarised): 2.1 min on 4 vCPUs (Intel Xeon).", "r²SCAN single point (10 atoms, 676 k-points, spin-polarised): 43 s on 16 vCPUs (AMD EPYC).", "Together these used 36 vCPU-minutes."]}}